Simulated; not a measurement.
{"series": "C as an interstitial at the interfaces of IrAl (CsCl type)", "what_changes": "the other material or the faces that meet", "about": "These values are gathered from the members' own records, and the series may have further members that aren't given here. A pair of members is compared in the methods that have both. The methods disagree on it if two put it in opposite orders, each by more than any stated margin, and it's otherwise too close to tell if one is within that margin. Signs are counted likewise. A percentage is null where the mean size is within the margin. Agreement between methods doesn't show that they're right.", "quantities": [{"quantity": "segregation energy, in eV: the guest's lowest form at the interface less its lowest in the bulk, so negative where it's bound", "methods_and_checks": ["r²SCAN relaxations, from a learned potential's search, with the other methods as single points on those structures, scaled to their own lattices. They're at 0 K, with one guest in a small periodic cell. A guest is kept to its named sort of site, in the bulk too, though it may prefer another. In our tests on 6 cases at interfaces, twice the area moved the lowest segregation energy by 0.04 eV on average (8% of the mean size, and at most 0.11 eV), and the change in the work of separation by 0.07 eV on average (8% of the mean size, and at most 0.18 eV). Harder searches on other potentials found a form over 0.05 eV lower, in the bulk or at the interface, in none of 20 random cases, and on the faces in 4 of 20. None of those tests had a compound wire or SiO2. An added guest in a conducting compound has many forms. The perfect crystal's energy, from which a segregation energy counts, is corrected to a cell of 432 sites, by r²SCAN's change there, in every method. Too few measurements could be compared to pass or fail our segregation energies at interfaces. Against the only one, a loosely measured enthalpy at Al's interface with Al₂O₃, r²SCAN bound the guest too weakly, by 57% of the measured size."], "members": [{"member": "coincidence interface of IrAl(110) with Ta-terminated WC-type TaN(0001)", "r²SCAN": -4.2, "PBEsol": -4.04, "RPBE": -3.77}, {"member": "metastable form of the coincidence interface of IrAl(110) with O-terminated α-quartz SiO2(0001)", "note": "The clean interface is only metastable. In r²SCAN, at the interface, the cell without the guest is magnetic, which may be an artefact.", "r²SCAN": -4.93, "PBEsol": -4.58, "RPBE": -4.33}, {"member": "coincidence interface of IrAl(110) with O-terminated α-quartz SiO2(0001)", "note": "In r²SCAN, at the interface, the cell without the guest is magnetic, which may be an artefact.", "r²SCAN": -4.97, "PBEsol": -4.6, "RPBE": -4.35}], "agreement": {"margin": 0.05, "all methods": {"on_each_member's_sign": {"agree": 3, "disagree": 0}, "on_each_pair's_order": {"agree": 2, "disagree": 0, "too_close_to_tell": 1}}, "PBEsol against r²SCAN": {"on_each_member's_sign": {"agree": 3, "disagree": 0}, "on_each_pair's_order": {"agree": 2, "disagree": 0, "too_close_to_tell": 1}, "mean_difference": 0.293, "mean_absolute_difference_as_percent_of_the_mean_size": 6.2, "mean_absolute_difference_in_changes_between_members_as_percent_of_their_mean_size": 27.3}, "RPBE against r²SCAN": {"on_each_member's_sign": {"agree": 3, "disagree": 0}, "on_each_pair's_order": {"agree": 2, "disagree": 0, "too_close_to_tell": 1}, "mean_difference": 0.55, "mean_absolute_difference_as_percent_of_the_mean_size": 11.7, "mean_absolute_difference_in_changes_between_members_as_percent_of_their_mean_size": 24.7}}}, {"quantity": "change in the ideal work of separation, in eV for each guest, when the interface is parted into two free faces, with the guest on the face of the wire", "methods_and_checks": ["r²SCAN relaxations, from a learned potential's search, with the other methods as single points on those structures, scaled to their own lattices. They're at 0 K, with one guest in a small periodic cell. A guest is kept to its named sort of site, in the bulk too, though it may prefer another. In our tests on 6 cases at interfaces, twice the area moved the lowest segregation energy by 0.04 eV on average (8% of the mean size, and at most 0.11 eV), and the change in the work of separation by 0.07 eV on average (8% of the mean size, and at most 0.18 eV). Harder searches on other potentials found a form over 0.05 eV lower, in the bulk or at the interface, in none of 20 random cases, and on the faces in 4 of 20. None of those tests had a compound wire or SiO2. An added guest in a conducting compound has many forms. This sort missed its lab check, of the sign of a guest's effect on adhesion. With the guest in the lowest form that counted on either face, r²SCAN (in some cases r²SCAN+rVV10) had the right sign in 12 of 13 cases where it lowers a measured adhesion, and in 6 of 11 where it raises one (3 of 11 before we found values on oxides' faces unsound, and stopped counting them). With the guest kept on the wire's face those were 9 of 13 and 9 of 11. Most of the measurements are loose, and a bare face can be far more reactive than a real one."], "members": [{"member": "coincidence interface of IrAl(110) with Ta-terminated WC-type TaN(0001)", "note": "In r²SCAN, on the faces, the cell without the guest is magnetic, which may be an artefact. The clean IrAl parts more easily within itself, so this isn't where the joint would break, and its own atoms may also gain by staying on the other face.", "r²SCAN": 0.62, "PBEsol": 0.69, "RPBE": 0.56}, {"member": "metastable form of the coincidence interface of IrAl(110) with O-terminated α-quartz SiO2(0001)", "note": "The clean interface is only metastable. In r²SCAN, at the interface, the cell without the guest is magnetic, which may be an artefact. In r²SCAN, on the faces, the cell without the guest is magnetic, which may be an artefact. The clean IrAl parts more easily within itself, so this isn't where the joint would break, and its own atoms may also gain by staying on the other face. So its faces are metastable, and the value of a guest that disturbs them is unsure by up to about 3.0 eV. The bare oxygen-rich face is far more reactive than a real one, and the lowest way of pairing its oxygens wasn't searched for.", "r²SCAN": 0.05, "PBEsol": 0.03, "RPBE": -0.09}, {"member": "coincidence interface of IrAl(110) with O-terminated α-quartz SiO2(0001)", "note": "In r²SCAN, at the interface, the cell without the guest is magnetic, which may be an artefact. The clean IrAl parts more easily within itself, so this isn't where the joint would break, and its own atoms may also gain by staying on the other face. So its faces are metastable, and the value of a guest that disturbs them is unsure by up to about 1.8 eV. The bare oxygen-rich face is far more reactive than a real one, and the lowest way of pairing its oxygens wasn't searched for.", "r²SCAN": 0.68, "PBEsol": 0.88, "RPBE": 0.51}], "agreement": {"margin": 0.05, "all methods": {"on_each_member's_sign": {"agree": 2, "disagree": 0, "too_close_to_tell": 1}, "on_each_pair's_order": {"agree": 2, "disagree": 0, "too_close_to_tell": 1}}, "PBEsol against r²SCAN": {"on_each_member's_sign": {"agree": 2, "disagree": 0, "too_close_to_tell": 1}, "on_each_pair's_order": {"agree": 3, "disagree": 0}, "mean_difference": 0.0833, "mean_absolute_difference_as_percent_of_the_mean_size": 21.5, "mean_absolute_difference_in_changes_between_members_as_percent_of_their_mean_size": 34.9}, "RPBE against r²SCAN": {"on_each_member's_sign": {"agree": 2, "disagree": 0, "too_close_to_tell": 1}, "on_each_pair's_order": {"agree": 2, "disagree": 0, "too_close_to_tell": 1}, "mean_difference": -0.123, "mean_absolute_difference_as_percent_of_the_mean_size": 27.4, "mean_absolute_difference_in_changes_between_members_as_percent_of_their_mean_size": 17.5}}}]}